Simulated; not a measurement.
{"formula": "Tl3PbBr5", "space_group": "P4_1", "property": "refractive index and optical absorption", "method": {"name": "r²SCAN+rVV10 by independent particles, moved to HSE06's gap, without excitons, local fields, phonons or spin–orbit coupling", "program": "dft", "known_error": "In our tests on 54 crystals with direct gaps over 1.2 eV, it missed the refractive index measured below the gap by 3% on average, while Abbe numbers were about a quarter too high, and absorption near the edge was often only half the measured."}, "notes": ["If p, d or f levels of Tl and Pb form a band edge, spin–orbit coupling mixes them, which can brighten a weak or forbidden transition, though not one that parity forbids.", "The onsets share the error of HSE06's gap. In our tests on ten halides of Tl or Pb, HSE06 without spin–orbit coupling missed the measured gap by 0.3 eV on average, either way.", "In our tests on five halides of Tl or Pb, HSE06's gap with the coupling was 0.4 to 1.0 eV narrower than the measured one.", "Coordinates of k are in the reciprocal axes of the conventional cell.", "The remaining notes are on the crystal's structure and ground state.", "A real form can lie above another if it is made at high pressure or temperature. DFT can also misrank two forms, as r²SCAN puts rutile above anatase, and hcp Co above bcc.", "Without spin–orbit coupling, the gap in r²SCAN+rVV10 of a halide of Tl or Pb is typically about 10% too narrow.", "With spin–orbit coupling a gap in r²SCAN+rVV10 is usually too narrow, so it needn't be nearer the real one than the gap without."], "caution": "Some of these results are doubtful; see the notes after them.", "structure": {"cell": {"a": 8.702, "c": 15.297}, "sites": [["Tl", "4a", -0.0037, 0.1846, 0], ["Tl", "4a", 0.1216, 0.3127, 0.5833], ["Tl", "4a", 0.1805, 0.3611, 0.2652], ["Pb", "4a", 0.3025, 0.4941, 0.8457], ["Br", "4a", 0.011, 0.3336, 0.7996], ["Br", "4a", 0.0238, 0.8225, 0.9032], ["Br", "4a", 0.1738, 0.6519, 0.6725], ["Br", "4a", 0.1917, 0.4906, 0.0521], ["Br", "4a", 0.3607, 0.5139, 0.4547]], "relaxed_in": "r²SCAN+rVV10", "starting_structure": "a calculated one from the Materials Project"}, "values": {"refractive_index_at_long_wavelengths": 2.32, "electronic_permittivity": 5.37, "refractive_index_at_589_nm": 2.45, "refractive_index_at_589_nm_by_polarisation": {"across c": 2.44, "along c": 2.47}, "birefringence_at_long_wavelengths": 0.018, "birefringence_at_589_nm": 0.024, "abbe_number": 13, "onset_of_direct_absorption_at_1_per_μm_eV": 3.63, "onset_above_band_gap_eV": 0.13, "onset_of_direct_absorption_at_10_per_μm_eV": 3.84, "direct_absorption_at_589_nm_per_μm": 0, "efficiency_of_an_ideal_solar_cell_0.5_μm_thick_by_direct_absorption_percent": 0.9}, "ground_state": {"method": "r²SCAN+rVV10", "program": "dft", "energy_above_hull_meV_per_atom": 7, "magnetic_order": "none"}, "notes_on_the_results": {"notes": ["Every transition is moved up by 0.41 eV, which makes the least direct gap 3.50 eV, as in HSE06. That is also its band gap.", "The transition across r²SCAN+rVV10's least direct gap, at a point near k = (0.4, 0.4, 0), is weak: its Kane energy 2|p|²/m is 0.15 eV, as a mean over polarisations. The first transition at that point whose mean Kane energy is 1 eV or more lies 0.28 eV higher.", "The polarisations' onsets lie close together: their spread, from where one reaches 1 per μm to where all do, is 0.03 eV.", "Up to 11 eV, the mean ε₂, smoothed by 0.1 eV, has a peak of 11 at 5.1 eV.", "Spin–orbit coupling, which is left out, narrows the least direct gap by 0.59 eV, and may move the onsets by as much. A solar cell's efficiency could be far from this one.", "The remaining notes are on the crystal's structure and ground state.", "The crystal lies 7 meV per atom above another structure of this formula, a measured one (COD 1527625) in space group P2_12_12_1.", "The ground state's band edges weren't searched for again with spin–orbit coupling, so its gap with that may be too wide."]}, "run_times": {"this_property": ["HSE06 single point with band energies (36 atoms, 4 k-points, bands at 6 k-points): 68 s on 32 vCPUs (Intel Xeon).", "r²SCAN+rVV10 single point with independent-particle optics (36 atoms, 18 k-points, 375 bands, k·p interpolation between the k-points): 89 s on 16 vCPUs (Intel Xeon).", "r²SCAN+rVV10 single point with independent-particle optics (36 atoms, 18 k-points, 1 k-point for the optics, 82 empty bands): 42 s on 16 vCPUs (AMD EPYC).", "Together these used 71 vCPU-minutes."]}}